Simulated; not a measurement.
{"formula": "Sr3SiAs4", "space_group": "Pnma", "property": "refractive index and optical absorption", "method": {"name": "r²SCAN+rVV10 by independent particles, moved to HSE06's gap, without excitons, local fields, phonons or spin–orbit coupling", "program": "dft", "known_error": "In our tests on 54 crystals with direct gaps over 1.2 eV, it missed the refractive index measured below the gap by 3% on average, while Abbe numbers were about a quarter too high, and absorption near the edge was often only half the measured."}, "notes": ["Local fields, which are strong in a molecule or a molecular ion, would lower the index most along its bonds, and can halve the birefringence.", "The onsets share the error of HSE06's gap. In our tests on 150 semiconductors to which it gave 1 to 4 eV, HSE06 missed the measured gap by 0.3 eV on average, and was up to about 1 eV too narrow in ionic ones.", "Coordinates of k are in the reciprocal axes of the conventional cell.", "The remaining notes are on the crystal's structure and ground state.", "The gap in r²SCAN+rVV10 is typically 20 to 30% too narrow, by our tests."], "structure": {"cell": {"a": 8.306, "b": 10.543, "c": 9.707}, "sites": [["Sr", "4c", 0.1606, 0.25, 0.0867], ["Sr", "8d", 0.0362, 0.5502, 0.3115], ["Si", "4c", 0.2673, 0.25, 0.5496], ["As", "4c", 0.0407, 0.25, 0.4048], ["As", "4c", 0.2055, 0.25, 0.7784], ["As", "8d", 0.1367, 0.5472, 0.9642]], "relaxed_in": "r²SCAN+rVV10", "starting_structure": "a calculated one from the Alexandria database"}, "values": {"refractive_index_at_long_wavelengths": 3.32, "electronic_permittivity": 11.0, "refractive_index_at_589_nm": 4.74, "refractive_index_at_589_nm_by_polarisation": {"along a": 5.16, "along b": 4.9, "along c": 4.21}, "birefringence_at_long_wavelengths": 0.379, "birefringence_at_589_nm": 0.954, "abbe_number": null, "onset_of_direct_absorption_at_1_per_μm_eV": 1.77, "onset_above_band_gap_eV": 0.07, "onset_of_direct_absorption_at_10_per_μm_eV": 1.98, "direct_absorption_at_589_nm_per_μm": 24, "efficiency_of_an_ideal_solar_cell_0.5_μm_thick_by_direct_absorption_percent": 26.8}, "ground_state": {"method": "r²SCAN+rVV10", "program": "dft", "energy_above_hull_meV_per_atom": 47, "magnetic_order": "none"}, "notes_on_the_results": {"notes": ["Every transition is moved up by 0.29 eV, which makes the least direct gap 1.71 eV, as in HSE06. That is also its band gap, to within 0.02 eV.", "The transition across r²SCAN+rVV10's least direct gap, at a point near k = (0.36, 0, 0.03), is forbidden or nearly so: its Kane energy 2|p|²/m is under 0.01 eV. The first transition at that point whose mean Kane energy is 1 eV or more lies 0.08 eV higher.", "Some polarisation reaches 1 per μm at 1.74 eV, and at 1.92 eV all of them do, a spread of 0.18 eV. By axis, it is first reached at 1.92 eV along a, 1.74 eV along b and 1.86 eV along c.", "Up to 9 eV, the mean ε₂, smoothed by 0.1 eV, has peaks of 13 at 2.3 eV and 15 at 3.1 eV.", "Light of 589 nm lies above the direct gap, so the index there is the real part of a complex one, which we haven't tested and which can change fast with the wavelength. The mean index doesn't rise from 656 nm to 486, where it is 4.45 and 3.81, so it has no Abbe number.", "Sunlight (AM1.5G) offers 22.5 mA/cm² above the band gap of 1.70 eV, of which a film 500 nm thick on a mirror, with no reflection at its front, absorbs 20.8. With only the radiative loss of a perfect absorber with that gap, a film's efficiency would be 26.8%."]}, "run_times": {"this_property": ["HSE06 single point with band energies (32 atoms, 12 k-points, bands at 9 k-points): 47 s on 32 vCPUs (AMD EPYC).", "r²SCAN+rVV10 single point with independent-particle optics (32 atoms, 24 k-points, 12-point k-mesh for the optics, 400 bands, k·p interpolation between the k-points): 83 s on 16 vCPUs (AMD EPYC).", "r²SCAN+rVV10 single point with independent-particle optics (32 atoms, 24 k-points, 1 k-point for the optics, 108 empty bands): 39 s on 16 vCPUs (AMD EPYC).", "Together these used 58 vCPU-minutes."]}}